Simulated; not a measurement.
{"formula": "SrCaMg2Cl8", "space_group": "P2/m", "property": "effective masses", "method": {"name": "r²SCAN+rVV10 without spin–orbit coupling or phonons, as the bare bands' conductivity masses, averaged over each edge's carriers at 300 K", "program": "The DFT code and BoltzTraP2 26.3.1", "known_error": "We have no test on bands as narrow as its holes', whose masses depend strongly on the functional, and whose real carriers often hop as small polarons, while in our tests the electrons' masses of 12 semiconductors were 8% off HSE06's."}, "notes": ["A carrier's mass is the harmonic mean over directions.", "The distance to the next band is the least at one k-point, among the states within 0.1 eV of the edge.", "Coordinates of k are in the reciprocal axes of the conventional cell.", "The remaining notes are on the crystal's structure and ground state.", "The gap of a halide in r²SCAN+rVV10 is typically 25 to 35% too narrow, by our tests."], "values": {"electron_mass_mₑ": 0.57, "electron_masses_by_direction_mₑ": {"along b": 0.42, "along [101]": 0.54, "at 2° from [10−1]": 1.0}, "electron_density_of_states_mass_mₑ": 0.59, "effective_density_of_conduction_states_at_300_K_per_cm3": 1.1e+19, "conduction_bottom_at": "Γ", "distance_to_the_next_conduction_band_eV": 0.98, "hole_mass_mₑ": 4.2, "hole_masses_by_direction_mₑ": {"at 11° from the normal to the ab plane": 2.2, "along b": 5.9, "at 11° from a": 11}, "hole_density_of_states_mass_mₑ": 4.6, "effective_density_of_valence_states_at_300_K_per_cm3": 2.5e+20, "valence_top_at": "zone-boundary point k = (0.5, 0, 0)", "distance_to_the_next_valence_band_eV": 0.0}, "structure": {"cell": {"a": 6.057, "b": 7.896, "c": 6.327, "beta": 90.8}, "sites": [["Sr", "1a", 0, 0, 0], ["Ca", "1b", 0, 0.5, 0], ["Mg", "2l", 0.5, 0.2544, 0.5], ["Cl", "2m", 0.2822, 0, 0.6407], ["Cl", "2n", 0.2756, 0.5, 0.6528], ["Cl", "4o", 0.2609, 0.2617, 0.1783]], "relaxed_in": "r²SCAN+rVV10", "starting_structure": "a calculated one from the Alexandria database"}, "ground_state": {"method": "r²SCAN+rVV10", "program": "dft", "energy_above_hull_meV_per_atom": 61, "magnetic_order": "none"}, "run_times": {"this_property": ["r²SCAN+rVV10 single point with band energies, 5 runs (12 atoms, 36 k-points): from 5 s (bands at 62 k-points) to 12 s (bands at 320 k-points) on 16 vCPUs, summing to 42 s.", "BoltzTraP2, band interpolation and Boltzmann transport (12 atoms, 7 bands, 548 irreducible k-points): 7 s on 4 vCPUs (AMD EPYC).", "Together these used 12 vCPU-minutes."]}}